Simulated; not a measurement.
{"formula": "ZrSe2", "space_group": "P-3m1", "property": "the gap and the moments in a hybrid functional", "method": {"name": "a hybrid functional, starting from the crystal as relaxed in r²SCAN+rVV10", "program": "dft", "settings": {"hybrid": "r2SCAN0"}, "run_in": "r²SCAN0", "as_run": ["The DFT code calculated the crystal as relaxed in r²SCAN+rVV10, with no atom moved, in r²SCAN0, which has 25% exact exchange at every range, with the rest of exchange and correlation from r²SCAN."], "in_general": "Bands and any moments are made self-consistent in the hybrid from the ground state's magnetic order, with atoms held and without spin–orbit coupling. The less a crystal screens, the more exact exchange it needs. In our tests against 125 nonmagnetic solids' measured gaps, HSE06 was mostly nearer where PBE0 gave under 5 eV, which averaged 0.5 too wide. PBE0 was nearer above. Beyond 6.5 eV both fell short. The DFT code gives the levels and the moments, and our own scripts find the band edges among them."}, "notes": ["The DFT code calculated the crystal as relaxed in r²SCAN+rVV10, with no atom moved, in r²SCAN0, which has 25% exact exchange at every range, with the rest of exchange and correlation from r²SCAN."], "values": {"band_gap_by_r²SCAN0_in_eV": 1.84}, "structure": {"cell": {"a": 3.788, "c": 6.183}, "sites": [["Zr", "1a", 0, 0, 0], ["Se", "2d", "1/3", "2/3", 0.2537]], "relaxed_in": "r²SCAN+rVV10", "starting_structure": "a calculated one from the Materials Project"}, "notes_on_the_results": {"notes": ["Band gap (r²SCAN0): 1.84 eV, indirect, from Γ to L. The least direct gap is 2.68 eV, at Γ. r²SCAN+rVV10's own gap is 0.59 eV, and its least direct gap is 1.34 eV."]}, "run_times": {"this_calculation": ["r²SCAN0 single point (3 atoms, 240 k-points): 7 s on 16 vCPUs (AMD EPYC).", "r²SCAN0 single point with band energies (3 atoms, 240 k-points, bands at 4 k-points): 16 s on 16 vCPUs (AMD EPYC).", "Together these used 6.1 vCPU-minutes."]}}